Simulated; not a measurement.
{"formula": "FePt3", "space_group": "Cmmm", "property": "orbital make-up of the electronic states", "method": {"name": "r²SCAN, with Löwdin's projections of the states", "program": "our DFT code", "known_error": "In our tests on 61 crystals, our DFT code and VASP agreed within 0.05 eV on a centre and 1 point on a share nine times in ten, but another choice of orbitals often changes a share by 10 to 60% of itself, and typically moves a centre by 0.1 eV, or by 0.3 for an early metal's d and 0.7 for a metal's p."}, "notes": ["Our DFT code projects the states on free atoms' orbitals, made orthogonal by Löwdin's method, and our own script averages over energy, so counts and shares are approximate.", "A shell's centre is the mean energy of the middle 80% of its filled states, over all its element's atoms, and its marks are the means around their 10% and 90% points. Its count includes its share of the bonds, so a formally empty shell has one too.", "Energies are from the Fermi level, and states are counted down to −12 eV. A shell may have gaps between its marks, so its centre is a mean and needn't be a level. Weight in a distant band can pull a mark far out, and the centre too.", "Densities of states are of both spins, and are converged to about 5%, except beside narrow peaks and in dips. Those at the Fermi level are averaged over about 0.1 eV, so beside a steep edge they take in its tail.", "The rest of the states lies in shells that aren't named, such as most elements' outer s, or in no orbital, as between the atoms. Most metals' empty p shells aren't projected on, so their neighbours' counts and shares take in part of that weight.", "These states are calculated without spin–orbit coupling, which would split Pt 5d.", "The remaining notes are on the crystal's structure and ground state.", "r²SCAN puts the magnetic metals Cr, Fe and Co too low in energy beside many of their compounds, so one that has been made can seem unstable, most of all where that element is among its competing phases.", "r²SCAN can give a metal moments that are too large, or that the real one lacks, and can choose the wrong order."], "structure": {"cell": {"a": 5.472, "b": 7.787, "c": 2.765}, "sites": [["Fe", "2a", 0, 0, 0], ["Pt", "2b", 0.5, 0, 0], ["Pt", "4f", 0.25, 0.25, 0.5]], "relaxed_in": "r²SCAN", "starting_structure": "a calculated one from the Alexandria database"}, "values": {"filled_shells": {"Fe 3d": {"electrons_per_atom": 6.4, "centre_eV": -3.78, "lower_mark_eV": -5.8, "upper_mark_eV": -1.1}, "Pt 5d": {"electrons_per_atom": 9.0, "centre_eV": -3.73, "lower_mark_eV": -6.4, "upper_mark_eV": -1.1}}, "states_at_the_fermi_level_per_eV_per_atom": 0.7, "mean_states_per_eV_per_atom_in_ranges_from_the_fermi_level": {"−1.5 to 0 eV": 0.86, "−0.3 to 0 eV": 0.77, "0 to 0.3 eV": 0.83, "0 to 1.5 eV": 0.88}, "shares_at_the_fermi_level_percent": {"Pt 5d": 58, "Fe 3d": 30, "the rest": 13}, "states_at_the_fermi_level_per_eV_per_atom_of_its_element": {"Fe 3d": 0.83, "Pt 5d": 0.54}}, "ground_state": {"method": "r²SCAN", "program": "our DFT code", "energy_above_hull_meV_per_atom": 79, "magnetic_order": "ferromagnetic"}, "notes_on_the_results": {"notes": ["Within 1.5 eV of the Fermi level the density of states, per eV and atom and averaged over about 0.1 eV, is highest (1.53) at the lower end of that range. Within 1.5 eV of the Fermi level it is lowest (0.54) at the upper end of that range.", "The remaining notes are on the crystal's structure and ground state.", "The crystal lies 79 meV per atom above another structure of this formula, a measured one (COD 9013737) in space group Pm-3m."]}, "run_times": {"this_property": ["Our DFT code, r²SCAN single point with density of states (4 atoms, 832 k-points, 5,400-point k-mesh for the density of states, spin-polarised): 38 s on 16 vCPUs (Intel Xeon)."]}}